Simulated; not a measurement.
{"formula": "Ca2IrAg", "space_group": "P4/mmm", "property": "orbital make-up of the electronic states", "method": {"name": "r²SCAN, with Löwdin's projections of the states", "program": "our DFT code", "known_error": "In our tests on 61 crystals, our DFT code and VASP agreed within 0.05 eV on a centre and 1 point on a share nine times in ten, but another choice of orbitals often changes a share by 10 to 60% of itself, and typically moves a centre by 0.1 eV, or by 0.3 for an early metal's d and 0.7 for a metal's p."}, "notes": ["Our DFT code projects the states on free atoms' orbitals, made orthogonal by Löwdin's method, and our own script averages over energy, so counts and shares are approximate.", "A shell's centre is the mean energy of the middle 80% of its filled states, over all its element's atoms, and its marks are the means around their 10% and 90% points. Its count includes its share of the bonds, so a formally empty shell has one too.", "Energies are from the Fermi level, and states are counted down to −12 eV. A shell may have gaps between its marks, so its centre is a mean and needn't be a level. Weight in a distant band can pull a mark far out, and the centre too.", "Densities of states are of both spins, and are converged to about 5%, except beside narrow peaks and in dips. Those at the Fermi level are averaged over about 0.1 eV, so beside a steep edge they take in its tail.", "The empty d shell of Ca is projected on for the shares, and not for the counts.", "The d shell of Ca is wide enough to take in part of the neighbours' states, so its weight at the Fermi level can be too high.", "These states are calculated without spin–orbit coupling, which would split Ir 5d."], "caution": "Some of these results are doubtful; see the notes after them.", "structure": {"cell": {"a": 3.417, "c": 7.544}, "sites": [["Ca", "2g", 0, 0, 0.2209], ["Ir", "1c", 0.5, 0.5, 0], ["Ag", "1d", 0.5, 0.5, 0.5]], "relaxed_in": "r²SCAN", "starting_structure": "a calculated one from the Alexandria database"}, "values": {"filled_shells": {"Ir 5d": {"electrons_per_atom": 8.7, "centre_eV": -1.82, "lower_mark_eV": -2.7, "upper_mark_eV": -1.1}, "Ag 4d": {"electrons_per_atom": 9.9, "centre_eV": -5.02, "lower_mark_eV": -5.3, "upper_mark_eV": -4.6}}, "states_at_the_fermi_level_per_eV_per_atom": 0.27, "mean_states_per_eV_per_atom_in_ranges_from_the_fermi_level": {"−1.5 to 0 eV": 0.72, "−0.3 to 0 eV": 0.25, "0 to 0.3 eV": 0.3, "0 to 1.5 eV": 0.5}, "shares_at_the_fermi_level_percent": {"Ca 3d": 33, "Ir 5d": 24, "Ag 4d": 1, "the rest": 42}, "states_at_the_fermi_level_per_eV_per_atom_of_its_element": {"Ca 3d": 0.18, "Ir 5d": 0.26, "Ag 4d": 0.013}}, "ground_state": {"method": "r²SCAN", "program": "our DFT code", "energy_above_hull_meV_per_atom": 97, "magnetic_order": "none"}, "notes_on_the_results": {"notes": ["Within 1.5 eV of the Fermi level the density of states, per eV and atom and averaged over about 0.1 eV, is highest (1.82) at −1.35 eV. It stays above half of that from −2.48 to −1.07 eV, which reaches beyond those 1.5 eV. Within 1.5 eV of the Fermi level it is lowest (0.25) at −0.05 eV.", "The rest of the states lies in shells that aren't named, such as most elements' outer s, or in no orbital, as between the atoms. At the Fermi level it is so large that the named shells are a poor description. Most metals' empty p shells aren't projected on, so their neighbours' counts and shares take in part of that weight."]}, "run_times": {"this_property": ["Our DFT code, r²SCAN single point with density of states, 2 runs (4 atoms, 500 k-points, 3,249-point k-mesh for the density of states): 25 to 31 s each on 4 vCPUs (Intel Xeon).", "Of these, the runs added for the analysis of the shells (methods run: r²SCAN) used 2.1 vCPU-minutes.", "Of these, the runs added for the analysis of the Fermi level (methods run: r²SCAN) used 1.7 vCPU-minutes.", "A calculation may also rest on runs that weren't added for it."]}}